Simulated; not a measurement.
{"reaction": "Si(NHiPr)(OMe)3 → Si(OMe)3 + NHiPr", "what": "Loss of NHiPr from (isopropylamino)trimethoxysilane as a radical, in the gas", "ligands": {"NHiPr": "isopropylamido", "OMe": "methoxo"}, "about": "Each species is calculated as one uncharged molecule in vacuum, in its lowest form found, whatever its form in a real solid, liquid or vapour. Molecules are chosen to fill series, and some have never been made.", "series": ["Loss of X from Si(OMe)3X as a radical, in the gas", "Loss of NHiPr from Si(NHiPr)Z3 as a radical, in the gas"], "method": {"program": "The DFT code, in Gaussian basis sets, with all electrons and scalar relativity (X2C).", "structures": "Shapes, conformers and spins were searched with the learned potential OrbMol-v2. The lowest few of each spin were then relaxed in PBE0-D3(BJ), which also gave the harmonic vibrations. That used x2c-TZVPPall on C and H, and the energies' basis on other atoms.", "energies": "Single points on those structures, each with a search for lower electronic states, in x2c-TZVPPall (quadruple zeta from K on) with added diffuse functions, and with no counterpoise correction. Open shells are unrestricted, and so is a singlet where that lowers it. Each species has the spin that is lowest in ωB97M-V, which is the main method. ωB97M(2) is a double hybrid.", "CCSD(T)": "On restricted Hartree–Fock orbitals, in x2c-TZVPPall, plus MP2's change on going to x2c-QZVPPall with added diffuse functions. Hf to Hg instead have cc-pwCVTZ-PP and cc-pwCVQZ-PP, with core potentials. The valence is correlated, with any shells just under it, and the rest is frozen. It isn't extrapolated to a complete basis.", "thermal_terms": "An ideal gas at 1 bar, of rigid rotors with PBE0-D3(BJ)'s unscaled harmonic vibrations. The entropy of modes under about 100 cm⁻¹ is damped by Grimme's formula. Only one conformer counts, so entropies and free energies of floppy molecules are rough. All the methods share these terms, and the spin–orbit shift.", "charges_and_bond_orders": "Intrinsic charges and spin populations come from the DFT code's own form of intrinsic atomic orbitals, and bond orders are Wiberg–Mayer indices in similar orbitals.", "spin_orbit_coupling": "Only degenerate radicals' first-order lowering is counted, from their PBE0 orbitals, or for a free atom from the DFT code's built-in PBE atom."}, "check_against_measurements": "This reaction counts as unchecked, as the check had too few cases like it. On 36 measured main-group bond enthalpies (nearly all to H, halogens or alkyls, and none of them to Ga or In), ωB97M-V is off by a mean of 10 kJ/mol (3.1%), and passes the marks that were set beforehand.", "check_of_the_search": "Of 139 random reactions that were searched again, with 2.5 times the effort and other random starts, 0 of 263 species and 2 of 32 saddles came out over 4 kJ/mol lower. The largest fall in a barrier was 41 kJ/mol (13%). The reaction enthalpies moved by a mean of 0.1 kJ/mol (0.04%). That leaves out 1 whose repeat hadn't ended.", "products_less_reactants": {"enthalpy_at_298_K_kJ_per_mol": {"ωB97M-V": 467.3, "PBE0-D3(BJ)": 438.8, "r²SCAN-D4": 424.7, "ωB97M(2)": 464.7, "CCSD(T)": 462.6}, "agreement": "The 5 values agree on its sign. They span 43 kJ/mol, or 9% of ωB97M-V's.", "its_parts_kJ_per_mol": {"ωB97M-V electronic energy": 481.5, "spin–orbit shift": 0.0, "PBE0-D3(BJ) zero-point energy": -16.3, "heating to 298 K": 2.0}, "PBE0-D3(BJ)_entropy_at_298_K_J_per_mol_K": 200, "ωB97M-V_Gibbs_energy_at_1_bar_kJ_per_mol": {"298 K": 408, "500 K": 365, "700 K": 323}, "D3(BJ)_dispersion's_part_of_PBE0's_value_kJ_per_mol": 17.1}, "the_broken_bond_in_PBE0-D3(BJ)": {"ligand": "NHiPr", "distances_Å": {"Si–N": 1.693}, "bond_order": 0.86, "relaxed_force_constant_N_per_m": 460, "ligand's_intrinsic_charge_e": -0.36, "ligand's_Bader_charge_e": -0.76, "electronic_energy_to_part_the_unrelaxed_fragments_kJ_per_mol": 464, "their_relaxation_afterwards_kJ_per_mol": {"the rest": -5, "the ligand": -7}}, "ceilings_on_the_rate": {"method": "A rough ceiling, as no path was searched: the equilibrium constant, times the rate at which the two products would rejoin if every collision of hard spheres 5 Å across did so, and at most kT/h. A barrier to rejoining, a change of spin or the need to line up makes the real rate lower, perhaps by powers of ten. It's the forward rate alone, in the high-pressure limit, so a small molecule at a reactor's pressure can be far slower, and a surface far faster. The rates aren't checked against measurements, and an error of 10 kJ/mol changes one 8-fold at 300 °C. The methods share their entropies, whose error can be tenfold too, and isn't in the spread.", "200 °C": {"log10_of_the_rate_per_s": {"ωB97M-V": -31.1, "PBE0-D3(BJ)": -28.0, "r²SCAN-D4": -26.4, "ωB97M(2)": -30.9, "CCSD(T)": -30.6}, "spread_across_methods_in_powers_of_ten": 4.7, "in_ωB97M-V": {"set_by": "the products' parting", "ΔH_kJ_per_mol": 466, "log10_of_the_prefactor_of_exp(−ΔH/RT)_per_s": 20.3}}, "300 °C": {"log10_of_the_rate_per_s": {"ωB97M-V": -22.1, "PBE0-D3(BJ)": -19.5, "r²SCAN-D4": -18.2, "ωB97M(2)": -21.9, "CCSD(T)": -21.7}, "spread_across_methods_in_powers_of_ten": 3.9, "in_ωB97M-V": {"set_by": "the products' parting", "ΔH_kJ_per_mol": 465, "log10_of_the_prefactor_of_exp(−ΔH/RT)_per_s": 20.3}}, "400 °C": {"log10_of_the_rate_per_s": {"ωB97M-V": -15.8, "PBE0-D3(BJ)": -13.6, "r²SCAN-D4": -12.5, "ωB97M(2)": -15.6, "CCSD(T)": -15.4}, "spread_across_methods_in_powers_of_ten": 3.3, "in_ωB97M-V": {"set_by": "the products' parting", "ΔH_kJ_per_mol": 464, "log10_of_the_prefactor_of_exp(−ΔH/RT)_per_s": 20.3}}}, "species": [{"species": "Si(NHiPr)(OMe)3", "name": "(isopropylamino)trimethoxysilane", "formula": "C6H17NO3Si", "spin": "singlet", "starts_relaxed": {"by the learned potential": 40, "by DFT, until clearly higher": 3}, "in_PBE0-D3(BJ)": {"bonds_to_the_centre": [{"ligand": "NHiPr", "count": 1, "distances_Å": {"Si–N": 1.693}, "bond_order": 0.86, "relaxed_force_constant_N_per_m": 460, "ligand's_intrinsic_charge_e": -0.36}, {"ligand": "OMe", "count": 3, "distances_Å": {"Si–O": 1.634}, "bond_order": 0.74, "relaxed_force_constant_N_per_m": 471, "ligand's_intrinsic_charge_e": -0.47}], "angles_degrees": {"N–Si–O": [107, 108, 117], "O–Si–O": [105, 106, 115]}, "centre's_charge_e": {"intrinsic": 1.75, "Bader": 3.24}, "dipole_moment_D": 0.97, "highest_filled_level_eV": -6.83, "orbital_gap_eV": 6.62, "zero_point_energy_kJ_per_mol": 630.5, "entropy_at_298_K_J_per_mol_K": 539, "strongest_harmonic_infrared_bands_[cm⁻¹,km/mol]": [[1150, 563], [1160, 159], [1218, 260], [3019, 128], [3118, 149]], "atoms_Å": "Si 0.000 0.000 0.000; C 0.009 3.634 0.180; C -1.086 2.586 0.030; C -2.322 3.166 -0.638; N -0.623 1.413 -0.694; H 0.328 3.995 -0.802; H 0.879 3.211 0.685; H -0.341 4.494 0.757; H -1.370 2.239 1.028; H -3.111 2.416 -0.702; H -2.701 4.028 -0.087; H -2.084 3.499 -1.653; H -0.453 1.583 -1.673; C 2.644 0.411 -0.026; O 1.475 0.107 0.695; H 3.473 0.486 0.680; H 2.873 -0.370 -0.756; H 2.552 1.366 -0.554; C -0.934 -1.601 -1.940; O 0.150 -1.120 -1.181; H -1.437 -0.795 -2.482; H -0.552 -2.323 -2.664; H -1.673 -2.100 -1.306; C -0.689 -1.298 2.249; O -1.017 -0.414 1.201; H -1.504 -1.281 2.974; H -0.573 -2.322 1.882; H 0.237 -1.000 2.746"}}, {"species": "Si(OMe)3", "name": "trimethoxosilicon", "formula": "C3H9O3Si", "spin": "doublet", "⟨S²⟩_in_ωB97M-V": 0.751, "starts_relaxed": {"by the learned potential": 32, "by DFT, until clearly higher": 2}, "in_PBE0-D3(BJ)": {"bonds_to_the_centre": [{"ligand": "OMe", "count": 3, "distances_Å": {"Si–O": 1.635}, "bond_order": 0.82, "relaxed_force_constant_N_per_m": 456, "ligand's_intrinsic_charge_e": -0.45}], "angles_degrees": {"O–Si–O": [108]}, "centre's_charge_e": {"intrinsic": 1.34, "Bader": 2.45}, "centre's_intrinsic_spin_population": 0.73, "dipole_moment_D": 0.55, "highest_filled_level_eV": -5.62, "orbital_gap_eV": 3.81, "zero_point_energy_kJ_per_mol": 335.6, "entropy_at_298_K_J_per_mol_K": 427, "strongest_harmonic_infrared_bands_[cm⁻¹,km/mol]": [[823, 181], [1141, 726], [1209, 246], [3029, 204], [3098, 80]], "atoms_Å": "Si 0.000 0.000 0.000; C 1.445 -1.307 1.879; O 1.193 -0.985 0.527; H 1.682 -0.411 2.458; H 2.299 -1.983 1.908; H 0.588 -1.808 2.337; C 0.248 -0.805 -2.572; O 0.193 0.224 -1.608; H 0.373 -0.341 -3.551; H 1.093 -1.473 -2.386; H -0.674 -1.394 -2.581; C -0.594 2.602 0.453; O 0.165 1.447 0.743; H -0.453 2.915 -0.584; H -1.661 2.433 0.629; H -0.255 3.400 1.113"}}, {"species": "NHiPr", "name": "isopropylaminyl radical", "formula": "C3H8N", "smiles": "CC(C)[NH]", "spin": "doublet", "⟨S²⟩_in_ωB97M-V": 0.754}], "run_times": ["search over shapes, conformers and spins, with the learned potential OrbMol-v2, 3 runs (12 to 28 atoms): 19 to 139 s each on 4 vCPUs (AMD EPYC).", "PBE0-D3(BJ) relaxations and vibrations, in the DFT code (28 atoms): 136 s on 16 vCPUs (AMD EPYC).", "single points in four functionals, with PBE0's charges and bond orders, in the DFT code (28 atoms): 135 s on 16 vCPUs (AMD EPYC).", "PBE0-D3(BJ) relaxations and vibrations, in the DFT code (16 atoms): 60 s on 8 vCPUs (AMD EPYC).", "single points in four functionals, with PBE0's charges and bond orders, in the DFT code (16 atoms): 38 s on 8 vCPUs (AMD EPYC).", "PBE0-D3(BJ) relaxations and vibrations, in the DFT code (12 atoms): 43 s on 4 vCPUs (AMD EPYC).", "single points in four functionals, with PBE0's charges and bond orders, in the DFT code (12 atoms): 61 s on 4 vCPUs (AMD EPYC).", "CCSD(T) in a triple-zeta basis, and MP2 in a quadruple-zeta one, in the DFT code (28 atoms): 36 s on one H200.", "CCSD(T) in a triple-zeta basis, and MP2 in a quadruple-zeta one, in the DFT code (16 atoms): 532 s on 16 vCPUs (AMD EPYC).", "CCSD(T) in a triple-zeta basis, and MP2 in a quadruple-zeta one, in the DFT code (12 atoms): 126 s on 8 vCPUs (AMD EPYC).", "PBE0-D3(BJ) single points of the two unrelaxed fragments, in the DFT code (16 atoms): 10 s on 8 vCPUs (AMD EPYC)."]}